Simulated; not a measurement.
{"formula": "Rb2MgNiH6", "space_group": "P-3m1", "property": "refractive index and optical absorption", "method": {"name": "r²SCAN by independent particles, moved to HSE06's gap, without excitons, local fields, phonons or spin–orbit coupling", "program": "dft", "known_error": "We have no test on magnets, and in our tests on 54 other crystals with direct gaps over 1.2 eV, it missed the refractive index measured below the gap by 3% on average."}, "notes": ["In a magnet one shift for all transitions is crude, and those within an ion's own shell, which colour many such crystals, are missing. Its magnetic order, with its orbitals, has less symmetry than the given structure, and so adds to any difference between polarisations. Domains, or warmth, would average that part out.", "HSE06 can open a false gap in a magnetic chalcogenide, pnictide or intermetallic compound of V, Cr, Fe, Co or Ni that is really a metal, or make a real gap far too wide: in one of our tests three times the measured one.", "The onsets share the error of HSE06's gap. In our tests on 44 magnetic insulators of 3d metals, HSE06 missed the measured gap, mostly an edge of absorption, by 0.7 eV on average, and was usually too wide.", "The remaining notes are on the crystal's structure and ground state.", "r²SCAN can choose the wrong magnetic order, or give one to a crystal that really has none."], "caution": "Some of these results are doubtful; see the notes after them.", "values": {"refractive_index_at_long_wavelengths": 1.84, "electronic_permittivity": 3.39, "refractive_index_at_589_nm": 1.96, "refractive_index_at_589_nm_by_polarisation": {"across c": 1.87, "along c": 2.11}, "birefringence_at_long_wavelengths": 0.18, "birefringence_at_589_nm": 0.271, "abbe_number": 6.7, "onset_of_direct_absorption_at_1_per_μm_eV": 2.88, "onset_above_band_gap_eV": 0.11, "onset_of_direct_absorption_at_10_per_μm_eV": 2.96, "direct_absorption_at_589_nm_per_μm": 0, "efficiency_of_an_ideal_solar_cell_0.5_μm_thick_by_direct_absorption_percent": 5.7}, "structure": {"cell": {"a": 6.007, "c": 4.847}, "sites": [["Rb", "2d", "1/3", "2/3", 0.2867], ["Mg", "1a", 0, 0, 0], ["Ni", "1b", 0, 0, 0.5], ["H", "6i", 0.1326, 0.8674, 0.7108]], "relaxed_in": "r²SCAN", "starting_structure": "a calculated one from the Alexandria database"}, "ground_state": {"method": "r²SCAN", "program": "dft", "energy_above_hull_meV_per_atom": 39, "magnetic_order": "antiferromagnetic"}, "notes_on_the_results": {"notes": ["Every transition is moved up by 1.30 eV, which makes the least direct gap 2.85 eV, as in HSE06. The band gap in HSE06 is 2.77 eV, and without phonons nothing is absorbed between the two.", "The transition across r²SCAN's least direct gap is forbidden or nearly so: its Kane energy 2|p|²/m is under 0.01 eV. The first transition at that point whose mean Kane energy is 1 eV or more lies 2.37 eV higher.", "Some polarisation reaches 1 per μm at 2.85 eV, and at 3.05 eV all of them do, a spread of 0.20 eV. By axis, it is first reached at 2.87 eV across c and 2.92 eV along c.", "Up to 10 eV, the mean ε₂, smoothed by 0.1 eV, has peaks of 5.0 at 3.2 eV, 4.8 at 6.4 eV and 3.1 at 7.8 eV.", "Sunlight (AM1.5G) offers 3.4 mA/cm² above the band gap of 2.77 eV, of which a film 500 nm thick on a mirror, with no reflection at its front, absorbs 2.5 by direct transitions. With only the radiative loss of a perfect absorber with that gap, a film's efficiency would be 5.7%.", "The order of its spins splits polarisations that the given structure makes alike, so the spread of the onsets is unsure, and the birefringence may owe something to that order.", "The remaining notes are on the crystal's structure and ground state.", "A non-collinear magnetic order, of which none was calculated, is likely to be lower.", "In its magnetic order, a distortion strains the crystal by up to 0.3%, which is averaged out in the structure that is given.", "Without a U, the gap in r²SCAN of a compound with moments on an open d shell can be several times too narrow."]}, "run_times": {"this_property": ["HSE06 single point with band energies (20 atoms, 30 k-points, bands at 6 k-points, spin-polarised): 1.7 min on 16 vCPUs (Intel Xeon).", "r²SCAN single point with independent-particle optics (20 atoms, 144 k-points, 126 bands, k·p interpolation between the k-points, spin-polarised): 1.8 min on 16 vCPUs (Intel Xeon).", "r²SCAN single point with independent-particle optics (20 atoms, 144 k-points, 1 k-point for the optics, 40 empty bands, spin-polarised): 33 s on 16 vCPUs (Intel Xeon).", "Together these used 64 vCPU-minutes."]}}